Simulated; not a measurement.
{"fragment": "SiH3Cl", "formula": "SiH3Cl", "covered_by": "Si*, 14 in the cell, or 13.4 a nm²", "face": "δ-Ni₂Si(100)", "about": "Part of a network of reactions for the thermal atomic layer deposition of Ni2Si on itself. The slab was cut from the crystal at rev-vdW-DF2's lattice (a = 5.016, b = 3.715, c = 7.040 Å), and is 6.9 Å thick, with its lowest 44% of atoms held and Ni outermost. In rev-vdW-DF2 it had the lowest surface energy, by only 1 to 3%, of 57 endings of 9 low-index faces that aren't polar, each in its smallest cell, at chemical potentials midway between those of the film's equilibria with its two neighbouring solids. In rev-vdW-DF2's tests of this slab with Cl, CO and an adatom, a finer k-mesh than the energies' moved an energy of adsorption by up to 0.007 eV (0.5%), a wider cell (where the site was the same) by 0.009 eV (0.7%), and more held layers by 0.07 eV (5.0%), where the percentages are of those energies' mean size. The film is taken to be this form of the crystal, though it may grow in another, or be amorphous.", "method": "Plane-wave PAW DFT in our DFT code. rev-vdW-DF2 made the structures and vibrations, from starts that learned potentials proposed, and r²SCAN+rVV10, optB88-vdW and RPBE are single points on those structures. optB88-vdW is close kin to rev-vdW-DF2, so their agreement shows little. RPBE has no dispersion, so it binds large fragments too weakly, to the slab and to each other. A star marks what is adsorbed. Energies are electronic, with no zero-point energy unless they say so. PET-MAD ran with D3 dispersion. The slab is Ni48Si24, with its lowest 32 atoms held, in a cell of 1.05 nm² by 27.5 Å, with a dipole correction. Its k-mesh is 2×2 shifted for structures and 3×3 for energies, which are extrapolated from a Gaussian smearing of 0.2 eV. Each energy had a search for lower electronic states. rev-vdW-DF2's also tested for a magnet, and the other methods have spin only where it found one. In a bond or a structure the slab's atoms are marked (s) and the layer's (l), and z is from the slab's highest atom under the layer alone. Atoms count as bonded within 1.22 times the sum of their covalent radii plus 0.1 Å, and hollows of different stacking aren't told apart. Wavenumbers are with the slab held still, so by the reduced mass the stretch of a bond to one of its atoms is too low, by up to about half where that atom is much the lighter. The layer is held still too, so the stretch of a heavy atom's bond to one of its light atoms can be several times too low. The layer serves as the surface. Its atoms stay near their places in the lowest arrangement found in which all touch the slab, and none of the slab's moves by over about 1.8 Å. Each energy is taken against that layer alone. Whatever the equation names is added to the whole layer. Whether such a layer would form, or last at a process's temperature, isn't tested here.", "the_layer_alone_in_rev-vdW-DF2": {"copies_by_their_bonds": {"Si to 2 Ni": 4, "Si to 3 Ni and 2 Si": 4, "Si to 2 Ni and 1 Si": 2, "Si to 3 Ni and 1 Si": 2, "Si to 1 Ni": 2}, "contacts_of_bonding_length_between_copies": {"Si–Si": 18}}, "known_errors": ["Against 9 binding energies of H, O and small molecules on Ru, Rh and Ir, derived from measurements, the mean absolute error was 0.33 eV (29% of the mean size) in rev-vdW-DF2, 0.49 (43%) in r²SCAN+rVV10, 0.33 (29%) in optB88-vdW and 0.29 (25%) in RPBE. In rev-vdW-DF2, all of them were too strong. RPBE's error is mostly that of NH₃ and two alkanes, which it binds too weakly or not at all. In rev-vdW-DF2, 7 differences between them of over 0.2 eV (0.61 on average) were 25% off, and 100% had the right sign. So rev-vdW-DF2 missed our pass mark (0.2 eV and 25%, with differences under 50% off and 85% right in sign). Trends between faces are barely tested. No measured case had a halogen, a precursor or a large ligand, or was on Mo or a compound.", "That check is of clean faces. Among spectators only two values were checked, water's binding among O on Ru and CO's barrier to burning among O on Rh (with 0.44 of a layer, against the measured 0.5), and the mean absolute error was 0.18 eV (20% of the mean size) in rev-vdW-DF2, 0.33 (37%) in r²SCAN+rVV10, 0.18 (21%) in optB88-vdW and 0.27 (30%) in RPBE. These are too few for a pass.", "A lower arrangement may exist. A fragment that is no step's reactant has seldom had such a start.", "Of 161 random states and tops on covered faces, a search twice as long from another seed found one lower by over 0.1 eV for 29 (18%), by 1.12 eV at most, and only a higher one for 25. It found one for 1 of the 2 that had none.", "In 14 random cases with no spin in the narrower cells, VASP's r²SCAN+rVV10 gave the saddles' heights over their two ends within 0.008 eV of this program's on average (1.0% of their mean size), and 0.04 eV at worst."], "search": "The learned potential PET-MAD relaxed 40 starts, and then 16 changes to the lowest. The starts brought the free molecule down onto the layer, so a lower form may lie behind a barrier. Another learned potential relaxed the lowest again, with more starts. DFT relaxed 5 of the proposed structures.", "reaction": "SiH3Cl(g) → SiH3Cl*", "its_energy_eV": {"covered": {"rev-vdW-DF2": -0.39, "r²SCAN+rVV10": -0.39, "optB88-vdW": -0.46, "RPBE": 0.19, "range": "0.65 eV, 182% of their mean size (0.07 eV without RPBE)", "signs": "differ, but only by RPBE's"}, "clean": {"rev-vdW-DF2": -1.84, "r²SCAN+rVV10": -2.12, "optB88-vdW": -1.7, "RPBE": -1.07}}, "rise_from_the_clean_face_eV": {"rev-vdW-DF2": 1.45, "r²SCAN+rVV10": 1.73, "optB88-vdW": 1.24, "RPBE": 1.25, "range": "0.49 eV, 35% of their mean size (0.49 eV without RPBE)", "signs": "agree"}, "in_rev-vdW-DF2": {"bonded": "no bond to the slab", "bonded_on_the_clean_face": "Si to 2 Ni; H to 1 Ni (×2); Cl to 1 Ni", "bonds_to_the_slab_Å": "none, and the nearest contact is 3.28 Å", "own_bonds_Å": {"Si1–H2": 1.49, "Si1–H3": 1.49, "Si1–H4": 1.49, "Si1–Cl5": 2.08}, "bader_charge_e": -0.03, "bader_charges_e": {"Si1": 2.68, "H2": -0.64, "H3": -0.65, "H4": -0.65, "Cl5": -0.77}, "work_function_eV": {"the_layer_alone": 4.92, "with_it": 4.64}, "wavenumbers_cm-1": "31 36 48 52 71 110 504 627 632 901 912 916 2169 2190 2198", "structure_Å": "Si1 0.00 0.00 4.76; H2 0.67 0.34 6.05; H3 0.90 -0.81 3.90; H4 -1.29 -0.70 5.00; Cl5 -0.40 1.79 3.78"}, "notes": ["SiH3Cl* is bound differently on the clean face (Si to 2 Ni; H to 1 Ni (×2); Cl to 1 Ni), so the two faces' values are of unlike states."], "doubts": ["Some of these results are doubtful; see the notes after them."], "notes_on_the_results": {"doubts": ["On PET-MAD 8 of 40 starts of SiH3Cl* on the clean face broke up, so it may split as it lands. Its state is only the lowest that stayed whole."]}, "run_times": ["a search for a fragment's layers with the learned potential PET-MAD (97 atoms): 3,870 s on 16 vCPUs (AMD EPYC).", "anneals by molecular dynamics, and relaxations with a learned potential, and not DFT (86 atoms): 100 s on one shared H100.", "relaxations with a learned potential, and not DFT, 2 runs (86 to 91 atoms): 1 to 13 s each on one shared H100.", "rev-vdW-DF2 relaxation of a slab in our DFT code, 9 runs (86 to 91 atoms): 56 to 410 s each on 16 vCPUs (AMD EPYC, Intel Xeon).", "rev-vdW-DF2 single point on a slab in our DFT code, with a search for lower electronic states, 4 runs (86 to 91 atoms): 29 to 626 s each on 16 vCPUs (AMD EPYC, Intel Xeon).", "a search for a fragment's poses with the learned potential PET-MAD (91 atoms): 419 s on 16 vCPUs (Intel Xeon).", "r²SCAN+rVV10 single point on a slab in our DFT code, with a search for lower electronic states, 2 runs (86 to 91 atoms): 289 to 811 s each on 16 vCPUs (AMD EPYC, Intel Xeon).", "optB88-vdW single point on a slab in our DFT code, with a search for lower electronic states, 2 runs (86 to 91 atoms): 56 to 109 s each on 16 vCPUs (Intel Xeon).", "RPBE single point on a slab in our DFT code, with a search for lower electronic states, 2 runs (86 to 91 atoms): 36 to 68 s each on 16 vCPUs (AMD EPYC, Intel Xeon).", "rev-vdW-DF2 force constants of an adsorbate by finite differences in our DFT code (91 atoms): 794 s on 16 vCPUs (Intel Xeon)."]}